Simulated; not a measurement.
{"series": "the reactions of one O vacancy (at O221, a vacancy of O) in a stack of amorphous ZrO₂ on amorphous Al₂O₃, by the reagent", "what_changes": "the reagent", "about": "These values are gathered from the members' own records, and the series may have further members that aren't given here. A pair of members is compared in the methods that have both. The methods disagree on it if two put it in opposite orders, each by more than any stated margin, and it's otherwise too close to tell if one is within that margin. Signs are counted likewise. A percentage is null where the mean size is within the margin. Agreement between methods doesn't show that they're right.", "quantities": [{"quantity": "the barrier from the start, in eV", "methods_and_checks": ["Plane-wave PAW DFT, with waves that fade out about a cutoff of 510 eV and end at 561, the one k-point (¼, ¼, ¼) and 0.01 eV of Gaussian smearing. A learned potential proposed each route, and r²SCAN and HSE06 each relaxed its ends and its elastic band, unless a member's note says otherwise. The other hybrids are single points on HSE06's path, and the other functionals on r²SCAN's. Each member has its own lowest route, so the partner atoms can differ, as well as what the series changes. A route has a start and an end. Each is this route's own local minimum, with the reactants or the products side by side, and their lowest form can lie well under it. Against 10 measured activation energies of H₂'s reaction with dangling bonds and of the H's loss, with zero-point terms, HSE06 was 0.35 eV off on average (16% of their size). That missed our marks, but beat predicting no change between like cases. The others' mean misses were: HISS 0.36 eV (17%), r²SCAN 0.39 eV (18%). At the Si and Ge of a channel, its barriers counted from H₂ in the gas were on average 0.33 eV too low (21%), and its energies to free an H atom 0.48 eV too high (18%). Some of the measured barriers count from H₂ dissolved in the oxide, which could move that first error by 0.1 eV (6%) either way. Those are all in Si, SiGe, SiC or SiO₂, and no other material's, passivant's or step's energy was checked."], "members": [{"member": "H that leaves", "note": "The step is H in the O vacancy → the vacancy + H on a nearby anion, in a cell of charge +1. The two paths differ in whether Zr15–H251 changes, so some of the functionals' spread may come from that.", "HSE06": 2.1, "HISS": 2.3, "r²SCAN": 2.24}, {"member": "a proton that strips its H", "note": "The step is H in the O vacancy + H on a nearby anion → the vacancy + H₂, in a cell of charge +2. In HSE06 O50 has left its own site at the end, and lies 0.3 Å from the vacancy's. So the vacancy has moved, and the energies that use the end include that move. In HSE06 and r²SCAN an atom over 5 Å away moves by over 0.4 Å between the ends, so the energies may include a change in the stack itself. The two paths differ in whether Zr9–O237 and O100–Al172 change, so some of the functionals' spread may come from that.", "HSE06": 0.41, "HISS": 0.41, "r²SCAN": 0.22}], "agreement": {"margin": 0.05, "all methods": {"on_each_member's_sign": {"agree": 2, "disagree": 0}, "on_each_pair's_order": {"agree": 1, "disagree": 0}}, "HISS against HSE06": {"on_each_member's_sign": {"agree": 2, "disagree": 0}, "on_each_pair's_order": {"agree": 1, "disagree": 0}, "mean_difference": 0.1, "mean_absolute_difference_as_percent_of_the_mean_size": 8.0, "mean_absolute_difference_in_changes_between_members_as_percent_of_their_mean_size": 11.8}, "r²SCAN against HSE06": {"on_each_member's_sign": {"agree": 2, "disagree": 0}, "on_each_pair's_order": {"agree": 1, "disagree": 0}, "mean_difference": -0.025, "mean_absolute_difference_as_percent_of_the_mean_size": 13.1, "mean_absolute_difference_in_changes_between_members_as_percent_of_their_mean_size": 19.5}}}, {"quantity": "the reverse barrier, in eV", "methods_and_checks": ["Plane-wave PAW DFT, with waves that fade out about a cutoff of 510 eV and end at 561, the one k-point (¼, ¼, ¼) and 0.01 eV of Gaussian smearing. A learned potential proposed each route, and r²SCAN and HSE06 each relaxed its ends and its elastic band, unless a member's note says otherwise. The other hybrids are single points on HSE06's path, and the other functionals on r²SCAN's. Each member has its own lowest route, so the partner atoms can differ, as well as what the series changes. A route has a start and an end. Each is this route's own local minimum, with the reactants or the products side by side, and their lowest form can lie well under it. Against 10 measured activation energies of H₂'s reaction with dangling bonds and of the H's loss, with zero-point terms, HSE06 was 0.35 eV off on average (16% of their size). That missed our marks, but beat predicting no change between like cases. The others' mean misses were: HISS 0.36 eV (17%), r²SCAN 0.39 eV (18%). At the Si and Ge of a channel, its barriers counted from H₂ in the gas were on average 0.33 eV too low (21%), and its energies to free an H atom 0.48 eV too high (18%). Some of the measured barriers count from H₂ dissolved in the oxide, which could move that first error by 0.1 eV (6%) either way. Those are all in Si, SiGe, SiC or SiO₂, and no other material's, passivant's or step's energy was checked."], "members": [{"member": "H that leaves", "note": "The step is H in the O vacancy → the vacancy + H on a nearby anion, in a cell of charge +1. The two paths differ in whether Zr15–H251 changes, so some of the functionals' spread may come from that.", "HSE06": 0.12, "HISS": 0.17, "r²SCAN": 0.06}, {"member": "a proton that strips its H", "note": "The step is H in the O vacancy + H on a nearby anion → the vacancy + H₂, in a cell of charge +2. In HSE06 O50 has left its own site at the end, and lies 0.3 Å from the vacancy's. So the vacancy has moved, and the energies that use the end include that move. In HSE06 and r²SCAN an atom over 5 Å away moves by over 0.4 Å between the ends, so the energies may include a change in the stack itself. The two paths differ in whether Zr9–O237 and O100–Al172 change, so some of the functionals' spread may come from that.", "HSE06": 1.13, "HISS": 1.11, "r²SCAN": 1.22}], "agreement": {"margin": 0.05, "all methods": {"on_each_member's_sign": {"agree": 2, "disagree": 0}, "on_each_pair's_order": {"agree": 1, "disagree": 0}}, "HISS against HSE06": {"on_each_member's_sign": {"agree": 2, "disagree": 0}, "on_each_pair's_order": {"agree": 1, "disagree": 0}, "mean_difference": 0.015, "mean_absolute_difference_as_percent_of_the_mean_size": 5.6, "mean_absolute_difference_in_changes_between_members_as_percent_of_their_mean_size": 6.9}, "r²SCAN against HSE06": {"on_each_member's_sign": {"agree": 2, "disagree": 0}, "on_each_pair's_order": {"agree": 1, "disagree": 0}, "mean_difference": 0.015, "mean_absolute_difference_as_percent_of_the_mean_size": 12.0, "mean_absolute_difference_in_changes_between_members_as_percent_of_their_mean_size": 14.9}}}, {"quantity": "the reaction energy, in eV", "methods_and_checks": ["Plane-wave PAW DFT, with waves that fade out about a cutoff of 510 eV and end at 561, the one k-point (¼, ¼, ¼) and 0.01 eV of Gaussian smearing. A learned potential proposed each route, and r²SCAN and HSE06 each relaxed its ends and its elastic band, unless a member's note says otherwise. The other hybrids are single points on HSE06's path, and the other functionals on r²SCAN's. Each member has its own lowest route, so the partner atoms can differ, as well as what the series changes. A route has a start and an end. Each is this route's own local minimum, with the reactants or the products side by side, and their lowest form can lie well under it. Against 10 measured activation energies of H₂'s reaction with dangling bonds and of the H's loss, with zero-point terms, HSE06 was 0.35 eV off on average (16% of their size). That missed our marks, but beat predicting no change between like cases. The others' mean misses were: HISS 0.36 eV (17%), r²SCAN 0.39 eV (18%). At the Si and Ge of a channel, its barriers counted from H₂ in the gas were on average 0.33 eV too low (21%), and its energies to free an H atom 0.48 eV too high (18%). Some of the measured barriers count from H₂ dissolved in the oxide, which could move that first error by 0.1 eV (6%) either way. Those are all in Si, SiGe, SiC or SiO₂, and no other material's, passivant's or step's energy was checked."], "members": [{"member": "H that leaves", "note": "The step is H in the O vacancy → the vacancy + H on a nearby anion, in a cell of charge +1. The two paths differ in whether Zr15–H251 changes, so some of the functionals' spread may come from that.", "HSE06": 1.98, "HISS": 2.13, "r²SCAN": 2.18}, {"member": "a proton that strips its H", "note": "The step is H in the O vacancy + H on a nearby anion → the vacancy + H₂, in a cell of charge +2. In HSE06 O50 has left its own site at the end, and lies 0.3 Å from the vacancy's. So the vacancy has moved, and the energies that use the end include that move. In HSE06 and r²SCAN an atom over 5 Å away moves by over 0.4 Å between the ends, so the energies may include a change in the stack itself. The two paths differ in whether Zr9–O237 and O100–Al172 change, so some of the functionals' spread may come from that.", "HSE06": -0.72, "HISS": -0.69, "r²SCAN": -1.0}], "agreement": {"margin": 0.05, "all methods": {"on_each_member's_sign": {"agree": 2, "disagree": 0}, "on_each_pair's_order": {"agree": 1, "disagree": 0}}, "HISS against HSE06": {"on_each_member's_sign": {"agree": 2, "disagree": 0}, "on_each_pair's_order": {"agree": 1, "disagree": 0}, "mean_difference": 0.09, "mean_absolute_difference_as_percent_of_the_mean_size": 6.7, "mean_absolute_difference_in_changes_between_members_as_percent_of_their_mean_size": 4.4}, "r²SCAN against HSE06": {"on_each_member's_sign": {"agree": 2, "disagree": 0}, "on_each_pair's_order": {"agree": 1, "disagree": 0}, "mean_difference": -0.04, "mean_absolute_difference_as_percent_of_the_mean_size": 17.8, "mean_absolute_difference_in_changes_between_members_as_percent_of_their_mean_size": 17.8}}}]}